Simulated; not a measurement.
{"formula": "Fr4NpO5", "space_group": "I4", "property": "effective masses", "method": {"name": "r²SCAN+rVV10 without spin–orbit coupling or phonons, as the bare bands' conductivity masses, averaged over each edge's carriers at 300 K", "program": "The DFT code and BoltzTraP2 26.3.1"}, "notes": ["A carrier's mass is the harmonic mean over directions.", "The distance to the next band is the least at one k-point, among the states within 0.1 eV of the edge.", "The masses are averaged over magnetic domains.", "The moments are held in their order, which a real crystal may have lost at 300 K. Another order, even of nearly the same energy, can halve or double a heavy mass.", "Values are capped at 50 mₑ. A heavier mass is only rough, and the interpolation's noise can make it far too light.", "In reality an actinide's 5f bands are much changed by spin–orbit coupling and by correlation, which are left out, so the figures for any edge that is made of them are only a rough guide.", "The remaining notes are on the crystal's structure and ground state.", "Nearly all the compounds of Fr from which the hull is built are copies of like elements' compounds, so a missing competing phase is likelier than usual.", "A partly filled 5f shell has several states in r²SCAN, and a calculation can end in one that is up to 0.1 eV per atom above the lowest, with another gap and another ranking of the magnetic orders.", "The ground state's moments on neptunium are the spins alone, without the orbital moments that spin–orbit coupling brings. The real moments on neptunium, and their order, may be quite different, or they may vanish.", "r²SCAN puts the filled 5f levels of neptunium too high and the empty ones too low, so the real gap may be much wider than r²SCAN's, as it was by 1.5 to 2 eV in our tests of three dioxides.", "With spin–orbit coupling a gap in r²SCAN+rVV10 is usually too narrow, so it needn't be nearer the real one than the gap without.", "r²SCAN+rVV10 can choose the wrong magnetic order, or give one to a crystal that really has none."], "caution": "Some of these results are doubtful; see the notes after them.", "values": {"electron_mass_mₑ": "over 50", "electron_masses_by_direction_mₑ": {"in the ab plane": "over 50", "along c": "over 50"}, "electron_density_of_states_mass_mₑ": 16, "effective_density_of_conduction_states_at_300_K_per_cm3": 1.6e+21, "distance_to_the_next_conduction_band_of_its_spin_eV": 0.49, "hole_mass_mₑ": "over 50", "hole_masses_by_direction_mₑ": {"in the ab plane": "over 50", "along c": "over 50"}, "hole_density_of_states_mass_mₑ": 26, "effective_density_of_valence_states_at_300_K_per_cm3": 3.4e+21, "distance_to_the_next_valence_band_of_its_spin_eV": 0.57}, "structure": {"cell": {"a": 9.178, "c": 5.875}, "sites": [["Fr", "8c", 0.095, 0.3012, 0], ["Np", "2a", 0, 0, 0.4804], ["O", "2a", 0, 0, 0.1255], ["O", "8c", 0.0759, 0.2035, 0.4978]], "relaxed_in": "r²SCAN+rVV10", "starting_structure": "a guess, made by putting other elements into another crystal's structure, with its cell estimated from like compounds, by learned potentials and a fit to DFT's volumes"}, "ground_state": {"method": "r²SCAN+rVV10", "program": "dft", "energy_above_hull_meV_per_atom": 0, "magnetic_order": "antiferromagnetic", "kind_of_order_is_decided_in_this_method": false}, "notes_on_the_results": {"notes": ["Electrons: 130 mₑ in the ab plane and 110 along c, with a harmonic mean of 130. Their density-of-states mass, with all bands and valleys, is 16.0 mₑ. At the edge's own wavevector, the next band of its spin lies 0.53 eV higher. Among the states within 0.1 eV of the edge, that vertical distance falls to about 0.49 eV.", "Holes: 1800 mₑ in the ab plane and 4200 along c, with a harmonic mean of 2200. Their density-of-states mass, with all bands and valleys, is 26.3 mₑ. At the edge's own wavevector, the next band of its spin lies 0.67 eV lower. Among the states within 0.1 eV of the edge, that vertical distance falls to about 0.57 eV.", "HSE06 puts a band edge in another valley, so the masses may differ from these.", "The gap of these bands, 1.61 eV, is well under HSE06's, 3.56, so their edges may be other states than the real ones, or have other shapes.", "The magnetic cell is twice as large as the crystal's primitive cell. That folds the bands, so the next band can be the same one, brought from another wavevector.", "The remaining notes are on the crystal's structure and ground state.", "The magnetic order is undecided, since the lowest states are too close to rank with confidence.", "The gap depends on the order: in r²SCAN+rVV10 and on the same k-points, another state, with a net moment of 1.0 μB per formula unit, has a gap that is 0.14 eV narrower."], "on_the_method": {"known_error": "We have no test on magnets or on bands as narrow as its electrons' and holes', whose masses depend strongly on the functional, and whose real carriers often hop as small polarons."}}, "run_times": {"this_property": ["r²SCAN+rVV10 single point with band energies, 4 runs (20 atoms, 96 k-points, spin-polarised): from 2.6 min (bands at 28 k-points) to 25 min (bands at 320 k-points) on 16 vCPUs (Intel Xeon), summing to 45 min.", "BoltzTraP2, band interpolation and Boltzmann transport (20 atoms, 4 bands, 62 irreducible k-points): 3 s on 4 vCPUs (AMD EPYC).", "Together these used 12 vCPU-hours."]}}